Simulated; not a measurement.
{"formula": "CuTaO3", "space_group": "C2/m", "property": "orbital make-up of the electronic states", "method": {"name": "r²SCAN, with Löwdin's projections of the states", "program": "our DFT code", "known_error": "In our tests on 61 crystals, our DFT code and VASP agreed within 0.05 eV on a centre and 1 point on a share nine times in ten, but another choice of orbitals often changes a share by 10 to 60% of itself, and typically moves a centre by 0.1 eV, or by 0.3 for an early metal's d and 0.7 for a metal's p."}, "notes": ["Our DFT code projects the states on free atoms' orbitals, made orthogonal by Löwdin's method, and our own script averages over energy, so counts and shares are approximate.", "A shell's centre is the mean energy of the middle 80% of its filled states, over all its element's atoms, and its marks are the means around their 10% and 90% points. Its count includes its share of the bonds, so a formally empty shell has one too.", "What a shell has below the lowest energy that is counted, as in the 2s bands of N, O and F, is left out, so its count can be short.", "Energies are from the valence-band top, and states are counted down to −12 eV. A shell may have gaps between its marks, so its centre is a mean and needn't be a level. Weight in a distant band can pull a mark far out, and the centre too.", "The shares of the highest filled and the lowest empty state are means over any states that are degenerate with them. Those within 0.3 eV can differ, since a flatter band nearby can outweigh that state.", "The rest of the states lies in shells that aren't named, such as most elements' outer s, or in no orbital, as between the atoms. Most metals' empty p shells aren't projected on, so their neighbours' counts and shares take in part of that weight.", "These states are calculated without spin–orbit coupling, which would split Ta 5d.", "The remaining notes are on the crystal's structure and ground state.", "r²SCAN binds monovalent Cu in oxides too weakly against divalent Cu and the metal, by about 0.1 eV for each Cu atom in our test against measurement. So it makes Cu₂O unstable against CuO and Cu, though the real one is stable.", "r²SCAN puts Cu's and Ag's filled d levels too high, so such a compound's gap is typically 0.8 to 1.5 eV too narrow, and can close."], "caution": "The crystal's structure or ground state is in some doubt; see the notes after the results.", "values": {"filled_shells": {"Cu 3d": {"electrons_per_atom": 9.6, "centre_eV": -1.2, "lower_mark_eV": -3.2, "upper_mark_eV": -0.5}, "Ta 5d": {"electrons_per_atom": 2.4, "centre_eV": -5.78, "lower_mark_eV": -7.3, "upper_mark_eV": -3.0}, "O 2p": {"electrons_per_atom": 4.9, "centre_eV": -4.71, "lower_mark_eV": -7.0, "upper_mark_eV": -2.7}}, "shares_within_0.3_eV_of_the_valence_band_top_percent": {"Cu 3d": 74, "O 2p": 12, "Ta 5d": 3, "the rest": 11}, "shares_within_0.3_eV_of_the_conduction_band_bottom_percent": {"Ta 5d": 83, "O 2p": 8, "Cu 3d": 2, "the rest": 7}, "shares_of_the_highest_filled_state_percent": {"Cu 3d": 74, "O 2p": 13, "Ta 5d": 1, "the rest": 12}, "shares_of_the_lowest_empty_state_percent": {"Ta 5d": 82, "O 2p": 4, "Cu 3d": 3, "the rest": 11}}, "structure": {"cell": {"a": 9.523, "b": 8.534, "c": 6.762, "beta": 90.21}, "sites": [["Cu", "4g", 0, 0.1542, 0], ["Cu", "4i", 0.2187, 0, 0.2034], ["Ta", "4h", 0, 0.2005, 0.5], ["Ta", "4i", 0.252, 0, 0.7294], ["O", "4i", 0.1287, 0, 0.4431], ["O", "4i", 0.3185, 0, 0.9793], ["O", "8j", 0.0958, 0.1631, 0.7588], ["O", "8j", 0.1312, 0.3386, 0.3915]], "relaxed_in": "r²SCAN", "starting_structure": "a calculated one from the Materials Project"}, "ground_state": {"method": "r²SCAN", "program": "our DFT code", "energy_above_hull_meV_per_atom": 42, "magnetic_order": "none"}, "notes_on_the_results": {"notes": ["The remaining notes are on the crystal's structure and ground state.", "Learned potentials relaxed some other structures of this formula and put them higher, and DFT didn't calculate them, so one may still be lower."]}, "run_times": {"this_property": ["Our DFT code, r²SCAN single point with density of states (20 atoms, 4×4×4 k-mesh, 648-point k-mesh for the density of states): 40 s on 16 vCPUs (AMD EPYC)."]}}